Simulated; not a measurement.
{"step": "CH3* → CH2* + H*", "face": "η₂-CuAl(001)", "about": "Part of a network of reactions for the thermal atomic layer deposition of CuAl on itself. The slab was cut from the crystal at rev-vdW-DF2's lattice (a = 12.064, b = 4.085, c = 6.914 Å), and is 11.3 Å thick, with its lowest 70% of atoms held and Al and Cu outermost. That cell is monoclinic, with β = 124.9°. In rev-vdW-DF2 it had the lowest surface energy of 43 endings of 6 low-index faces that aren't polar, each in its smallest cell, at chemical potentials midway between those of the film's equilibria with its two neighbouring solids. In rev-vdW-DF2's tests of this slab with Cl, CO and an adatom, a finer k-mesh than the energies' moved an energy of adsorption by up to 0.02 eV (1.6%), a wider cell (where the site was the same) by 0.01 eV (1.1%), and more held layers by 0.05 eV (3.6%), where the percentages are of those energies' mean size. The film is taken to be this form of the crystal, though it may grow in another, or be amorphous.", "method": "Plane-wave PAW DFT in our DFT code. rev-vdW-DF2 made the structures and vibrations, from starts that learned potentials proposed, and r²SCAN+rVV10, optB88-vdW and RPBE are single points on those structures. optB88-vdW is close kin to rev-vdW-DF2, so their agreement shows little, and RPBE has no dispersion, so it binds large fragments too weakly. A star marks what is adsorbed. Each fragment is alone in its cell on a clean face, where a film that grows is crowded and rough. Energies are electronic, with no zero-point energy unless they say so. The slab is Al60Cu55, with its lowest 80 atoms held, in a cell of 1.23 nm² by 27.5 Å, with a dipole correction. Its k-mesh is 2×2 shifted for structures and 3×3 shifted for energies, which are extrapolated from a Gaussian smearing of 0.2 eV. Each energy had a search for lower electronic states. rev-vdW-DF2's also tested for a magnet, and the other methods have spin only where it found one. Wavenumbers are with the slab held still, so by the reduced mass the stretch of a bond to one of its atoms is too low, by up to about half where that atom is much the lighter. Reactants and products are each at their lowest found, and apart, from runs that aren't among those timed here. Atoms count as bonded within 1.22 times the sum of their covalent radii plus 0.1 Å, and hollows of different stacking aren't told apart.", "search": "The learned potential PET-MAD began 18 scans and 40 guesses with the bonds half made, and refined the lowest, which it also tried at 24 other places. Another learned potential climbed from 32 copies of the lowest tops. DFT tried 3 of the lowest paths, and a lower one may exist. Moves between sites and conformers are taken to be faster than the step. One calculator jumped between all these structures, which is the likely cause of any warning on its trajectory's energy.", "known_errors": ["Against 15 barriers of small molecules on Ru, Rh, Ir and NiAl, derived from measurements (three are those of functionals that match molecular beams, one of them RPBE), the mean absolute error was 0.41 eV (46% of the mean size) in rev-vdW-DF2, 0.50 (55%) in r²SCAN+rVV10, 0.35 (39%) in optB88-vdW and 0.16 (18%) in RPBE. On average rev-vdW-DF2 put the 7 from the gas 0.56 eV (77%) too low, the 5 splittings on the surface 0.29 eV (31%) too low and the 3 recombinations 0.28 eV (22%) too high. In rev-vdW-DF2, 29 differences between them of over 0.2 eV (0.87 on average) were 58% off, and 86% had the right sign. So rev-vdW-DF2 missed our pass mark (0.2 eV and 25%, with differences under 50% off and 85% right in sign). RPBE met it. Trends between faces are barely tested. No measured case had a halogen, a precursor or a large ligand, or was on Mo or a silicide.", "A random 162 steps were searched again on PET-MAD alone, about three times as hard and from another seed. In rev-vdW-DF2 its top was over 0.1 eV lower (about 14% of a typical barrier) in 24, and that much higher in 11. Only 10 of the lower ones were converged saddles that lead to the products, and those were at most 0.5 eV lower.", "As a test of the program alone, VASP made r²SCAN+rVV10 single points on the same structures for 1099 steps of smaller fragments without spin. Its barriers differed from our DFT code's by a mean 0.004 eV (0.6% of their mean size), and by at most 0.03."], "outcome": "The top is a saddle that was converged on DFT's forces, with a negative curvature along its mode. DFT relaxations from its two sides gave the structures before and after it. Those could stop at 0.05 eV/Å, so either may be a shelf and no true minimum.", "top_above_the_reactants_eV": {"rev-vdW-DF2": 1.75, "r²SCAN+rVV10": 1.89, "optB88-vdW": 1.79, "RPBE": 1.88, "range": "0.14 eV, 8% of their mean size (0.14 eV without RPBE)"}, "reaction_energy_eV": {"rev-vdW-DF2": 0.47, "r²SCAN+rVV10": 0.65, "optB88-vdW": 0.37, "RPBE": 0.61, "range": "0.28 eV, 53% of their mean size (0.28 eV without RPBE)", "signs": "agree"}, "rates": {"about": "By transition-state theory, at kT/h over the highest in free energy of the top and the two sides, with no tunnelling, diffusion or count of equivalent paths. Where two fragments meet, a constant is per site, and is to be multiplied by both coverages. The adsorbate's atoms vibrate harmonically on a rigid slab, with imaginary modes and those under 50 cm⁻¹ raised to that, which understates the entropy of what is loosely bound.", "°C": [200, 300, 400], "forward": {"rev-vdW-DF2_zero_point_change_to_the_top_eV": -0.17, "rev-vdW-DF2_prefactor_over_the_top_at_300_°C_per_s": "9.4e+11", "log10_rate_constant_per_s": {"rev-vdW-DF2": [-4.9, -2.0, 0.1], "r²SCAN+rVV10": [-6.4, -3.1, -0.9], "optB88-vdW": [-5.3, -2.2, -0.1], "RPBE": [-6.2, -3.0, -0.8], "range": [1.5, 1.1, 1.0], "range_without_RPBE": [1.5, 1.1, 1.0]}}, "backward": {"rev-vdW-DF2_zero_point_change_to_the_top_eV": -0.05, "rev-vdW-DF2_prefactor_over_the_top_at_300_°C_per_s": "8.6e+12", "log10_rate_constant_per_s": {"rev-vdW-DF2": [-0.2, 2.1, 3.8], "r²SCAN+rVV10": [0.2, 2.5, 4.1], "optB88-vdW": [-1.7, 0.9, 2.7], "RPBE": [-0.1, 2.2, 3.8], "range": [1.9, 1.6, 1.4], "range_without_RPBE": [1.9, 1.6, 1.4]}}}, "in_rev-vdW-DF2": {"apart": {"CH3*": "C to 1 Al", "CH2*": "C to 2 Al", "H*": "H to 1 Al"}, "along_the_path": {"before": {"eV_against_the_top_on_the_structures_mesh": -1.77, "parting_C1–H4_Å": 1.1, "bonded": "C to 1 Al"}, "top": {"eV_against_the_top_on_the_structures_mesh": 0.0, "parting_C1–H4_Å": 1.62, "bonded": "C to 2 Al; H to 1 Al and 1 Cu"}, "after": {"eV_against_the_top_on_the_structures_mesh": -0.85, "parting_C1–H4_Å": 2.76, "bonded": "C to 2 Al; H to 1 Al and 1 Cu"}}, "at_the_top": {"bonds_to_the_slab_Å": {"C1–Al(s)": [2.07, 2.19], "H4–Al(s)": [1.78], "H4–Cu(s)": [1.84]}, "own_bonds_Å": {"C1–H2": 1.11, "C1–H3": 1.11}, "bader_charge_e": -1.24, "bader_charges_e": {"C1": -1.07, "H2": 0.02, "H3": 0.01, "H4": -0.2}, "work_function_eV": {"clean": 4.09, "with_it": 4.12}, "d_band_centre_of_the_bonded_atoms_when_clean_eV": -3.45, "largest_move_of_a_slab_atom_Å": 0.5, "wavenumbers_cm-1": "1244i 184 290 411 471 614 828 851 1260 1372 2888 2942", "structure_Å": "C1 0.00 0.00 1.66; H2 0.89 -0.18 2.30; H3 -0.86 0.13 2.35; H4 1.01 1.20 1.25; Al(s) -0.33 1.53 0.13; Al(s) -0.12 -1.57 0.32; Cu(s) 2.15 1.98 0.04"}}, "run_times": ["a search for a fragment's poses with the learned potential PET-MAD (119 atoms): 209 s on 16 vCPUs (Intel Xeon).", "a search for a step's saddles with the learned potential PET-MAD (119 atoms): 942 s on 16 vCPUs (Intel Xeon).", "rev-vdW-DF2 search for a saddle and its ends in our DFT code, with the learned potential PET-MAD choosing the steps (119 atoms): 1,081 s on 16 vCPUs (AMD EPYC).", "rev-vdW-DF2 relaxation of a slab in our DFT code (115 atoms): 109 s on 16 vCPUs (Intel Xeon).", "rev-vdW-DF2 single point on a slab in our DFT code, with a search for lower electronic states, 3 runs (115 to 119 atoms): 61 to 782 s each on 16 vCPUs (Intel Xeon).", "r²SCAN+rVV10 single point on a slab in our DFT code, with a search for lower electronic states, 2 runs (115 to 119 atoms): 171 to 205 s each on 16 vCPUs (AMD EPYC).", "optB88-vdW single point on a slab in our DFT code, with a search for lower electronic states, 2 runs (115 to 119 atoms): 61 to 266 s each on 16 vCPUs (AMD EPYC, Intel Xeon).", "RPBE single point on a slab in our DFT code, with a search for lower electronic states, 2 runs (115 to 119 atoms): 43 to 118 s each on 16 vCPUs (AMD EPYC, Intel Xeon).", "searches for saddles and their ends with a learned potential, and not DFT (119 atoms): 19 s on one shared H100.", "rev-vdW-DF2 force constants of an adsorbate by finite differences in our DFT code (119 atoms): 696 s on 16 vCPUs (Intel Xeon)."]}